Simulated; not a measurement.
{"formula": "MoFe2Rh5", "space_group": "I4/mmm", "property": "orbital make-up of the electronic states", "method": {"name": "r²SCAN, with Löwdin's projections of the states", "program": "our DFT code", "known_error": "In our tests on 61 crystals, our DFT code and VASP agreed within 0.05 eV on a centre and 1 point on a share nine times in ten, but another choice of orbitals often changes a share by 10 to 60% of itself, and typically moves a centre by 0.1 eV, or by 0.3 for an early metal's d and 0.7 for a metal's p."}, "notes": ["Our DFT code projects the states on free atoms' orbitals, made orthogonal by Löwdin's method, and our own script averages over energy, so counts and shares are approximate.", "A shell's centre is the mean energy of the middle 80% of its filled states, over all its element's atoms, and its marks are the means around their 10% and 90% points. Its count includes its share of the bonds, so a formally empty shell has one too.", "Energies are from the Fermi level, and states are counted down to −12 eV, or −17 for Mo 4d. A shell may have gaps between its marks, so its centre is a mean and needn't be a level. Weight in a distant band can pull a mark far out, and the centre too.", "Densities of states are of both spins, and are converged to about 5%, except beside narrow peaks and in dips. Those at the Fermi level are averaged over about 0.1 eV, so beside a steep edge they take in its tail.", "The rest of the states lies in shells that aren't named, such as most elements' outer s, or in no orbital, as between the atoms. Most metals' empty p shells aren't projected on, so their neighbours' counts and shares take in part of that weight.", "The remaining notes are on the crystal's structure and ground state.", "r²SCAN puts the magnetic metals Cr, Fe and Co too low in energy beside many of their compounds, so one that has been made can seem unstable, most of all where that element is among its competing phases.", "r²SCAN can give a metal moments that are too large, or that the real one lacks, and can choose the wrong order."], "caution": "The crystal's structure or ground state is in some doubt; see the notes after the results.", "values": {"filled_shells": {"Mo 4d": {"electrons_per_atom": 5.0, "centre_eV": -3.34, "lower_mark_eV": -5.6, "upper_mark_eV": -0.9}, "Fe 3d": {"electrons_per_atom": 6.4, "centre_eV": -3.69, "lower_mark_eV": -5.4, "upper_mark_eV": -1.1}, "Rh 4d": {"electrons_per_atom": 8.3, "centre_eV": -3.16, "lower_mark_eV": -5.4, "upper_mark_eV": -1.0}}, "states_at_the_fermi_level_per_eV_per_atom": 0.65, "mean_states_per_eV_per_atom_in_ranges_from_the_fermi_level": {"−1.5 to 0 eV": 0.97, "−0.3 to 0 eV": 0.73, "0 to 0.3 eV": 0.72, "0 to 1.5 eV": 1.22}, "shares_at_the_fermi_level_percent": {"Rh 4d": 60, "Fe 3d": 24, "Mo 4d": 8, "the rest": 8}, "states_at_the_fermi_level_per_eV_per_atom_of_its_element": {"Mo 4d": 0.43, "Fe 3d": 0.63, "Rh 4d": 0.62}}, "structure": {"cell": {"a": 3.87, "c": 14.517}, "sites": [["Mo", "2a", 0, 0, 0], ["Fe", "4e", 0, 0, 0.2523], ["Rh", "2b", 0, 0, 0.5], ["Rh", "8g", 0, 0.5, 0.129]], "relaxed_in": "r²SCAN", "starting_structure": "a calculated one from the Alexandria database"}, "ground_state": {"method": "r²SCAN", "program": "our DFT code", "energy_above_hull_meV_per_atom": 77, "magnetic_order": "antiferromagnetic"}, "notes_on_the_results": {"notes": ["Within 1.5 eV of the Fermi level the density of states, per eV and atom and averaged over about 0.1 eV, is highest (1.72) at +0.90 eV. Within 1.5 eV of the Fermi level it is lowest (0.50) at −0.35 eV.", "The remaining notes are on the crystal's structure and ground state.", "Against the structure on which the magnetic orders were first compared, the lowest one's relaxation strains the crystal by up to 1.2%."]}, "run_times": {"this_property": ["Our DFT code, r²SCAN single point with density of states (8 atoms, 10×10×10 k-mesh, 18×18×18 k-mesh for the density of states, spin-polarised): 2.2 min on 16 vCPUs (Intel Xeon)."]}}